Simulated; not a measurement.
{"material": "amorphous Ti₀.₈Ga₀.₂O₁.₉ on InGaAs₂", "family": "amorphous insulators on silicon, germanium and other cubic channels", "design": {"channel": "InGaAs2", "host": "Ti", "guest": "Ga", "share": 0.2, "nitrogen": 0}, "what": "one periodic stack of amorphous Ti₀.₈Ga₀.₂O₁.₉ and InGaAs₂(001), with two interfaces", "formula": "Ga34In24Ti40As40O107", "method": "A stack is periodic, with two abrupt interfaces on InGaAs₂(001), and has no native oxide, interlayer, hydrogen or fixed charge. Both of the channel's faces end in Ga and In. The insulator has just enough extra anions to take the electrons of the faces' cut bonds. The channel is an unstrained, ordered cell of eight atoms, and not a random alloy. The insulator was melted and quenched between the faces by the learned potential PET-MAD, with every mass set to 25 u, under restraints that keep the channel whole, its back bonds free of anions, the anions apart and the film unpolarised. Then r²SCAN relaxed it for up to about eight steps at one k-point, with the channel's inner planes held, and lined up the two sides by the potentials at their atoms. The insulator's edges are medians over 6 cells of the glass alone, which PET-MAD quenched and r²SCAN relaxed. They are from PBE0 with 1/ε∞ of exact exchange, in one snapshot of PET-MAD's zero-point and 300 K vibrations. The channel's edges are HSE06's at r²SCAN's lattice, with the valence edge raised as spin–orbit coupling raises r²SCAN's. The code is our DFT code, but for the channel's lattice and spin–orbit shift and the glass's ε∞, which are VASP's.", "check_against_measurements": {"summary": "This method failed its check, against internal photoemission from one group on 12 channels and photoemission from seven groups on silicon. Between channels, a change in the insulator's conduction edge over the channel's valence edge was 0.68 eV off (root mean square), where 0.5 was allowed and predicting no change gives 0.70. A change of insulator was 0.69 eV off for electrons, against 0.64, and 0.87 for holes, against 0.92. Without silica, both were about twice as far off as predicting no change. Against internal photoemission, the conduction edges of insulators other than silica lay 0.5 eV too low on silicon, on average, and 0.5 eV too high on germanium. Barriers for holes were 0.7 eV too high on average, and Al₂O₃'s and HfO₂'s on silicon 0.9 to 2.3 eV too high. Nine of the alloy channels weren't compared, SiGe among them. The channel's gap, which the barrier for electrons subtracts, is unchecked, as are the density, the permittivity and the bonds.", "properties": {}}, "caveats": ["The potential feels no long-range field, and it sets where the ions near the interface end up, and so the interface's dipole. Melting eight pairs again in r²SCAN moved their mean barriers by up to 0.7 eV, and the standard errors leave that out.", "A stack has a gap if r²SCAN gives it over 0.3 eV at its one k-point. The others are averaged in, and the mean is unsound if they are the majority.", "By our own rule, a cell is partly crystallised if its cations' strongest Bragg peak is over half a perfect crystal's. Glassy ones have 0.15 to 0.4 of it, and some lie between.", "The hybrid's gaps of these glasses can miss those of real films by about 2 eV either way. Silica's is 9.9 eV against a measured 8.9 (Afanas'ev and Stesmans, 2000)."], "this_stack": {"electron_barrier_ev": 1.43, "hole_barrier_ev": 2.882, "r2scan_gap_at_one_k_point_ev": 1.383}, "mean_of_all_stacks": {"electron_barrier_ev": 1.596, "hole_barrier_ev": 2.717, "percent_with_a_gap": 100.0}, "partly_crystallised": false, "strongest_bragg_peak_of_the_cations": 0.204, "mean_atom_of_the_channel_faces": {"bonds_to_insulator_anions": 2.312, "bonds_to_insulator_cations": 0.188, "bonds_along_the_face": 0.0, "share_with_under_four_bonds": 0.0}, "largest_force_left_ev_angstrom": 0.088, "quench_ps": 14.4, "structure_from_learned_potential": {"lattice_angstrom": [[11.782, 0.0, 0.0], [0.0, 11.782, 0.0], [0.0, 0.0, 32.079]], "sites_fractional": [["Ga", 0.9833, 0.9813, 0.4528], ["In", 0.2455, 0.233, 0.4658], ["Ga", 0.0188, 0.4961, 0.4547], ["In", 0.2229, 0.7175, 0.4647], ["Ga", 0.506, 0.9967, 0.4596], ["In", 0.7361, 0.2159, 0.4634], ["Ga", 0.5302, 0.5268, 0.453], ["In", 0.7676, 0.7581, 0.4535], ["As", 0.1206, 0.3568, 0.4133], ["As", 0.3838, 0.1214, 0.4162], ["As", 0.1146, 0.8589, 0.4138], ["As", 0.3828, 0.6294, 0.4149], ["As", 0.6199, 0.3659, 0.4167], ["As", 0.88, 0.1233, 0.4114], ["As", 0.6179, 0.8749, 0.4122], ["As", 0.8964, 0.621, 0.4121], ["Ga", 0.9979, 0.2494, 0.3667], ["In", 0.2491, 0.9963, 0.3697], ["Ga", 0.0012, 0.7465, 0.3655], ["In", 0.2501, 0.4957, 0.3691], ["Ga", 0.4966, 0.2479, 0.3692], ["In", 0.7472, 0.9991, 0.3659], ["Ga", 0.4982, 0.7526, 0.3677], ["In", 0.7511, 0.4965, 0.369], ["As", 0.1151, 0.125, 0.3214], ["As", 0.385, 0.375, 0.3214], ["As", 0.1151, 0.625, 0.3214], ["As", 0.385, 0.875, 0.3214], ["As", 0.6151, 0.125, 0.3214], ["As", 0.885, 0.375, 0.3214], ["As", 0.6151, 0.625, 0.3214], ["As", 0.885, 0.875, 0.3214], ["Ga", 0.0, 0.0, 0.2754], ["In", 0.25, 0.25, 0.2754], ["Ga", 0.0, 0.5, 0.2754], ["In", 0.25, 0.75, 0.2754], ["Ga", 0.5, 0.0, 0.2754], ["In", 0.75, 0.25, 0.2754], ["Ga", 0.5, 0.5, 0.2754], ["In", 0.75, 0.75, 0.2754], ["As", 0.1151, 0.375, 0.2295], ["As", 0.385, 0.125, 0.2295], ["As", 0.1151, 0.875, 0.2295], ["As", 0.385, 0.625, 0.2295], ["As", 0.6151, 0.375, 0.2295], ["As", 0.885, 0.125, 0.2295], ["As", 0.6151, 0.875, 0.2295], ["As", 0.885, 0.625, 0.2295], ["Ga", 0.0, 0.25, 0.1836], ["In", 0.25, 0.0, 0.1836], ["Ga", 0.0, 0.75, 0.1836], ["In", 0.25, 0.5, 0.1836], ["Ga", 0.5, 0.25, 0.1836], ["In", 0.75, 0.0, 0.1836], ["Ga", 0.5, 0.75, 0.1836], ["In", 0.75, 0.5, 0.1836], ["As", 0.1151, 0.125, 0.1377], ["As", 0.385, 0.375, 0.1377], ["As", 0.1151, 0.625, 0.1377], ["As", 0.385, 0.875, 0.1377], ["As", 0.6151, 0.125, 0.1377], ["As", 0.885, 0.375, 0.1377], ["As", 0.6151, 0.625, 0.1377], ["As", 0.885, 0.875, 0.1377], ["Ga", 0.9968, 0.9987, 0.0908], ["In", 0.2505, 0.2475, 0.0931], ["Ga", 0.9935, 0.5073, 0.0941], ["In", 0.2513, 0.752, 0.0925], ["Ga", 0.5036, 0.0009, 0.0912], ["In", 0.7429, 0.2517, 0.0903], ["Ga", 0.5014, 0.5063, 0.0911], ["In", 0.7486, 0.7537, 0.0887], ["As", 0.112, 0.382, 0.0539], ["As", 0.3825, 0.1315, 0.044], ["As", 0.1125, 0.8677, 0.0462], ["As", 0.396, 0.6403, 0.0448], ["As", 0.6126, 0.3843, 0.0424], ["As", 0.8724, 0.1199, 0.0443], ["As", 0.6355, 0.904, 0.045], ["As", 0.8885, 0.6209, 0.0421], ["Ga", 0.9847, 0.2694, 0.0118], ["In", 0.2525, 0.9894, 0.0034], ["Ga", 0.0361, 0.7113, 0.9967], ["In", 0.2501, 0.5044, 0.0111], ["Ga", 0.4629, 0.288, 0.0008], ["In", 0.7757, 0.0205, 0.9767], ["Ga", 0.5048, 0.7933, 0.0046], ["In", 0.7673, 0.4829, 0.9934], ["Ti", 0.5059, 0.5888, 0.6735], ["O", 0.4445, 0.4468, 0.675], ["O", 0.8798, 0.0902, 0.6266], ["Ti", 0.9264, 0.3389, 0.54], ["O", 0.3972, 0.1256, 0.7151], ["O", 0.9045, 0.7502, 0.8135], ["O", 0.2581, 0.7597, 0.5275], ["Ti", 0.0269, 0.3744, 0.6171], ["O", 0.0676, 0.6335, 0.5674], ["O", 0.8139, 0.3212, 0.8629], ["O", 0.8131, 0.2313, 0.5232], ["Ti", 0.0992, 0.0942, 0.5357], ["O", 0.3159, 0.0447, 0.8361], ["O", 0.5673, 0.7477, 0.6945], ["O", 0.5723, 0.554, 0.7279], ["Ti", 0.4821, 0.0438, 0.8473], ["O", 0.152, 0.9643, 0.5633], ["Ti", 0.5395, 0.7406, 0.8394], ["Ti", 0.5848, 0.9034, 0.6793], ["O", 0.7838, 0.9506, 0.5765], ["Ti", 0.8104, 0.4371, 0.8215], ["Ti", 0.0648, 0.833, 0.6909], ["O", 0.0908, 0.94, 0.8789], ["Ti", 0.1609, 0.2542, 0.7192], ["Ti", 0.1353, 0.8124, 0.561], ["O", 0.5063, 0.269, 0.9455], ["O", 0.669, 0.1611, 0.6913], ["O", 0.8753, 0.3037, 0.7892], ["O", 0.8552, 0.4496, 0.7059], ["O", 0.0607, 0.5085, 0.6359], ["O", 0.5678, 0.016, 0.6366], ["O", 0.6858, 0.449, 0.7923], ["O", 0.604, 0.1038, 0.4897], ["Ti", 0.9137, 0.6505, 0.8584], ["O", 0.072, 0.3745, 0.745], ["O", 0.4306, 0.0607, 0.9058], ["O", 0.2678, 0.3139, 0.6884], ["O", 0.9504, 0.5161, 0.8092], ["Ti", 0.5616, 0.1537, 0.5441], ["O", 0.0532, 0.7862, 0.9497], ["O", 0.128, 0.589, 0.9756], ["Ti", 0.3734, 0.4928, 0.8379], ["Ti", 0.8759, 0.8602, 0.5356], ["O", 0.7945, 0.548, 0.8641], ["O", 0.2998, 0.0712, 0.6381], ["O", 0.3278, 0.8708, 0.9007], ["O", 0.4574, 0.0569, 0.5619], ["Ti", 0.5733, 0.1453, 0.9216], ["Ti", 0.5782, 0.132, 0.7388], ["O", 0.9317, 0.4233, 0.4942], ["O", 0.1745, 0.1644, 0.8894], ["O", 0.7185, 0.4097, 0.9289], ["Ti", 0.4594, 0.9085, 0.9286], ["O", 0.8592, 0.7753, 0.8935], ["Ti", 0.6296, 0.5307, 0.9067], ["O", 0.8814, 0.393, 0.5926], ["O", 0.193, 0.0183, 0.9444], ["O", 0.2109, 0.193, 0.5268], ["Ti", 0.8816, 0.8087, 0.7642], ["O", 0.7394, 0.8797, 0.662], ["O", 0.5134, 0.5178, 0.5108], ["Ti", 0.846, 0.1106, 0.5684], ["Ti", 0.1908, 0.3168, 0.8748], ["O", 0.394, 0.8943, 0.9812], ["O", 0.3664, 0.862, 0.5929], ["O", 0.4103, 0.9054, 0.6685], ["Ti", 0.6365, 0.6382, 0.5279], ["O", 0.7359, 0.1753, 0.9394], ["Ti", 0.936, 0.2289, 0.8429], ["Ga", 0.0827, 0.434, 0.8], ["Ga", 0.4066, 0.8232, 0.5373], ["O", 0.5287, 0.5247, 0.9488], ["O", 0.4855, 0.2318, 0.6404], ["O", 0.6172, 0.5692, 0.6376], ["O", 0.037, 0.2692, 0.66], ["O", 0.2139, 0.4665, 0.8284], ["O", 0.4166, 0.9061, 0.4905], ["O", 0.0787, 0.1902, 0.9771], ["O", 0.8887, 0.3482, 0.9748], ["O", 0.4979, 0.289, 0.544], ["O", 0.1513, 0.7655, 0.6203], ["Ti", 0.2324, 0.9897, 0.8877], ["O", 0.785, 0.8474, 0.968], ["Ti", 0.4066, 0.4131, 0.5278], ["O", 0.8627, 0.9004, 0.4763], ["O", 0.0026, 0.6915, 0.6795], ["O", 0.0894, 0.0696, 0.4793], ["O", 0.6916, 0.3459, 0.6327], ["O", 0.9375, 0.0106, 0.9394], ["O", 0.9912, 0.2012, 0.5655], ["Ti", 0.7219, 0.7582, 0.9313], ["O", 0.9149, 0.094, 0.8183], ["O", 0.1259, 0.4016, 0.9124], ["O", 0.6967, 0.1487, 0.7743], ["Ga", 0.6423, 0.6896, 0.7407], ["O", 0.0716, 0.2994, 0.8317], ["O", 0.9183, 0.1751, 0.7219], ["O", 0.6267, 0.6844, 0.8816], ["O", 0.1421, 0.1027, 0.6977], ["O", 0.5936, 0.14, 0.8654], ["O", 0.3492, 0.3747, 0.4796], ["O", 0.3439, 0.3527, 0.8778], ["O", 0.079, 0.3924, 0.5606], ["O", 0.6219, 0.7436, 0.7922], ["O", 0.6475, 0.6269, 0.4688], ["Ti", 0.4091, 0.4406, 0.9258], ["O", 0.935, 0.0201, 0.5355], ["O", 0.5263, 0.2959, 0.7328], ["Ti", 0.736, 0.4877, 0.6141], ["Ti", 0.6373, 0.2021, 0.6389], ["Ti", 0.2905, 0.0207, 0.6943], ["Ga", 0.9187, 0.3363, 0.7342], ["Ti", 0.4232, 0.2992, 0.6863], ["O", 0.0232, 0.8303, 0.7444], ["O", 0.0454, 0.622, 0.8829], ["Ti", 0.8217, 0.294, 0.9245], ["O", 0.2153, 0.8629, 0.6872], ["O", 0.5287, 0.7304, 0.5455], ["O", 0.2995, 0.4916, 0.5561], ["O", 0.3507, 0.3872, 0.9786], ["O", 0.8507, 0.5944, 0.6347], ["Ti", 0.3051, 0.7937, 0.6428], ["O", 0.9298, 0.8015, 0.5994], ["Ti", 0.0046, 0.656, 0.6179], ["O", 0.954, 0.2114, 0.9009], ["O", 0.9803, 0.9491, 0.6686], ["O", 0.3743, 0.6671, 0.6535], ["O", 0.4831, 0.0962, 0.7911], ["Ga", 0.876, 0.5959, 0.693], ["O", 0.6826, 0.1535, 0.5821], ["O", 0.8016, 0.6955, 0.7305], ["O", 0.6001, 0.0099, 0.9482], ["O", 0.5593, 0.788, 0.9477], ["O", 0.8252, 0.9519, 0.7586], ["Ga", 0.155, 0.5219, 0.5418], ["O", 0.7372, 0.6184, 0.95], ["O", 0.2751, 0.977, 0.7519], ["Ga", 0.9777, 0.8724, 0.9142], ["O", 0.5156, 0.4705, 0.8746], ["Ga", 0.1472, 0.5584, 0.919], ["O", 0.2305, 0.2152, 0.7673], ["Ti", 0.8398, 0.1023, 0.7685], ["Ti", 0.0616, 0.1122, 0.9317], ["Ti", 0.8502, 0.9195, 0.6287], ["O", 0.3071, 0.5509, 0.9145], ["Ga", 0.9896, 0.117, 0.6716], ["O", 0.1332, 0.5683, 0.4859], ["Ga", 0.5581, 0.4279, 0.762], ["O", 0.021, 0.8106, 0.5234], ["Ti", 0.3242, 0.0936, 0.7794], ["O", 0.4282, 0.4378, 0.7923], ["O", 0.7667, 0.746, 0.5229], ["Ti", 0.4217, 0.0071, 0.6153], ["O", 0.7039, 0.5282, 0.5617], ["O", 0.5843, 0.9761, 0.7267], ["O", 0.5235, 0.8948, 0.8576], ["O", 0.4195, 0.6467, 0.833]]}, "structure_after_r2scan": {"lattice_angstrom": [[11.782, 0.0, 0.0], [0.0, 11.782, 0.0], [0.0, 0.0, 32.079]], "sites_fractional": [["Ga", 0.9828, 0.9872, 0.4522], ["In", 0.2399, 0.2308, 0.4661], ["Ga", 0.0158, 0.4991, 0.4537], ["In", 0.2214, 0.7193, 0.4642], ["Ga", 0.5024, 0.9991, 0.4589], ["In", 0.7331, 0.2176, 0.4621], ["Ga", 0.5277, 0.5272, 0.4523], ["In", 0.7642, 0.7584, 0.4519], ["As", 0.1181, 0.3576, 0.4136], ["As", 0.3815, 0.1239, 0.4161], ["As", 0.113, 0.8608, 0.4141], ["As", 0.3806, 0.6312, 0.4147], ["As", 0.6173, 0.3667, 0.4165], ["As", 0.8792, 0.1269, 0.4109], ["As", 0.6141, 0.8762, 0.412], ["As", 0.8953, 0.6235, 0.4112], ["Ga", 0.9983, 0.2503, 0.366], ["In", 0.2489, 0.996, 0.3696], ["Ga", 0.0016, 0.7482, 0.3651], ["In", 0.2494, 0.4952, 0.3693], ["Ga", 0.496, 0.2479, 0.3686], ["In", 0.7471, 0.9988, 0.3661], ["Ga", 0.4972, 0.7519, 0.3672], ["In", 0.7504, 0.4962, 0.369], ["As", 0.1151, 0.125, 0.3214], ["As", 0.385, 0.375, 0.3214], ["As", 0.1151, 0.625, 0.3214], ["As", 0.385, 0.875, 0.3214], ["As", 0.6151, 0.125, 0.3214], ["As", 0.885, 0.375, 0.3214], ["As", 0.6151, 0.625, 0.3214], ["As", 0.885, 0.875, 0.3214], ["Ga", 0.0, 0.0, 0.2754], ["In", 0.25, 0.25, 0.2754], ["Ga", 0.0, 0.5, 0.2754], ["In", 0.25, 0.75, 0.2754], ["Ga", 0.5, 0.0, 0.2754], ["In", 0.75, 0.25, 0.2754], ["Ga", 0.5, 0.5, 0.2754], ["In", 0.75, 0.75, 0.2754], ["As", 0.1151, 0.375, 0.2295], ["As", 0.385, 0.125, 0.2295], ["As", 0.1151, 0.875, 0.2295], ["As", 0.385, 0.625, 0.2295], ["As", 0.6151, 0.375, 0.2295], ["As", 0.885, 0.125, 0.2295], ["As", 0.6151, 0.875, 0.2295], ["As", 0.885, 0.625, 0.2295], ["Ga", 0.0, 0.25, 0.1836], ["In", 0.25, 0.0, 0.1836], ["Ga", 0.0, 0.75, 0.1836], ["In", 0.25, 0.5, 0.1836], ["Ga", 0.5, 0.25, 0.1836], ["In", 0.75, 0.0, 0.1836], ["Ga", 0.5, 0.75, 0.1836], ["In", 0.75, 0.5, 0.1836], ["As", 0.1151, 0.125, 0.1377], ["As", 0.385, 0.375, 0.1377], ["As", 0.1151, 0.625, 0.1377], ["As", 0.385, 0.875, 0.1377], ["As", 0.6151, 0.125, 0.1377], ["As", 0.885, 0.375, 0.1377], ["As", 0.6151, 0.625, 0.1377], ["As", 0.885, 0.875, 0.1377], ["Ga", 0.998, 0.9983, 0.091], ["In", 0.2517, 0.2461, 0.0928], ["Ga", 0.9943, 0.5065, 0.0935], ["In", 0.2517, 0.7518, 0.0919], ["Ga", 0.5038, 0.0003, 0.0909], ["In", 0.7434, 0.2514, 0.0903], ["Ga", 0.5019, 0.5052, 0.091], ["In", 0.7495, 0.753, 0.0887], ["As", 0.1129, 0.3804, 0.0534], ["As", 0.3838, 0.1292, 0.0434], ["As", 0.1098, 0.8661, 0.0455], ["As", 0.3977, 0.6397, 0.0441], ["As", 0.6128, 0.3827, 0.0424], ["As", 0.8737, 0.1186, 0.0447], ["As", 0.6373, 0.9035, 0.0448], ["As", 0.8877, 0.6199, 0.0416], ["Ga", 0.9853, 0.268, 0.0115], ["In", 0.2521, 0.9869, 0.0034], ["Ga", 0.0357, 0.7092, 0.9963], ["In", 0.2509, 0.5039, 0.0108], ["Ga", 0.4639, 0.2861, 0.0007], ["In", 0.7767, 0.0181, 0.9777], ["Ga", 0.5076, 0.7913, 0.0038], ["In", 0.7659, 0.4811, 0.9932], ["Ti", 0.5072, 0.5911, 0.6732], ["O", 0.4457, 0.4492, 0.6767], ["O", 0.8794, 0.0899, 0.6254], ["Ti", 0.9221, 0.3417, 0.5376], ["O", 0.4008, 0.1265, 0.7149], ["O", 0.9129, 0.7517, 0.8116], ["O", 0.2534, 0.763, 0.5277], ["Ti", 0.0246, 0.3693, 0.6142], ["O", 0.0666, 0.6361, 0.5671], ["O", 0.8151, 0.3217, 0.8626], ["O", 0.811, 0.2311, 0.522], ["Ti", 0.0965, 0.0971, 0.5362], ["O", 0.3205, 0.0439, 0.8356], ["O", 0.5682, 0.7485, 0.6943], ["O", 0.5758, 0.5555, 0.7275], ["Ti", 0.4865, 0.0417, 0.847], ["O", 0.1437, 0.9656, 0.5647], ["Ti", 0.5399, 0.7393, 0.839], ["Ti", 0.5851, 0.904, 0.6779], ["O", 0.7834, 0.9511, 0.5753], ["Ti", 0.8121, 0.4374, 0.8211], ["Ti", 0.0673, 0.8308, 0.6863], ["O", 0.0924, 0.9395, 0.8787], ["Ti", 0.163, 0.2524, 0.7199], ["Ti", 0.1297, 0.8133, 0.5611], ["O", 0.5085, 0.2666, 0.9456], ["O", 0.6695, 0.1636, 0.69], ["O", 0.8762, 0.305, 0.7889], ["O", 0.8542, 0.4488, 0.7068], ["O", 0.0561, 0.5032, 0.6337], ["O", 0.5672, 0.018, 0.6358], ["O", 0.6857, 0.4505, 0.7928], ["O", 0.6008, 0.1072, 0.4888], ["Ti", 0.9186, 0.6485, 0.8563], ["O", 0.0727, 0.3724, 0.7452], ["O", 0.4337, 0.0604, 0.9051], ["O", 0.2693, 0.3142, 0.6893], ["O", 0.9529, 0.5174, 0.809], ["Ti", 0.5594, 0.1575, 0.5428], ["O", 0.055, 0.7837, 0.9492], ["O", 0.1254, 0.5851, 0.9759], ["Ti", 0.375, 0.4919, 0.8376], ["Ti", 0.8707, 0.8648, 0.5322], ["O", 0.7989, 0.5486, 0.8637], ["O", 0.302, 0.0746, 0.6381], ["O", 0.3291, 0.8719, 0.9007], ["O", 0.4555, 0.0608, 0.5611], ["Ti", 0.5746, 0.1429, 0.9214], ["Ti", 0.5809, 0.1327, 0.7378], ["O", 0.9246, 0.4275, 0.4925], ["O", 0.1755, 0.1647, 0.8889], ["O", 0.7192, 0.4084, 0.9285], ["Ti", 0.4616, 0.908, 0.9293], ["O", 0.8621, 0.7729, 0.8921], ["Ti", 0.6305, 0.5289, 0.9068], ["O", 0.8786, 0.3941, 0.5909], ["O", 0.196, 0.0194, 0.9439], ["O", 0.2104, 0.1926, 0.5284], ["Ti", 0.8903, 0.8062, 0.7619], ["O", 0.7395, 0.8802, 0.6609], ["O", 0.5079, 0.5208, 0.5101], ["Ti", 0.844, 0.112, 0.5671], ["Ti", 0.1911, 0.3166, 0.8747], ["O", 0.396, 0.8937, 0.9816], ["O", 0.3664, 0.8642, 0.5922], ["O", 0.411, 0.9067, 0.6679], ["Ti", 0.6326, 0.6409, 0.5266], ["O", 0.7377, 0.1723, 0.9394], ["Ti", 0.9355, 0.229, 0.8421], ["Ga", 0.0845, 0.4342, 0.7997], ["Ga", 0.4027, 0.8249, 0.5364], ["O", 0.5305, 0.5231, 0.9493], ["O", 0.4847, 0.2339, 0.6404], ["O", 0.6157, 0.5715, 0.6363], ["O", 0.0366, 0.2671, 0.6583], ["O", 0.2154, 0.466, 0.8282], ["O", 0.4125, 0.9088, 0.49], ["O", 0.0773, 0.187, 0.9766], ["O", 0.8878, 0.346, 0.9748], ["O", 0.4967, 0.2932, 0.5445], ["O", 0.1522, 0.7665, 0.6207], ["Ti", 0.2345, 0.9891, 0.8871], ["O", 0.785, 0.8456, 0.9664], ["Ti", 0.4025, 0.4151, 0.5271], ["O", 0.8599, 0.9034, 0.4745], ["O", 0.0041, 0.686, 0.6781], ["O", 0.0895, 0.0759, 0.4792], ["O", 0.6895, 0.348, 0.6316], ["O", 0.9394, 0.0075, 0.9393], ["O", 0.9879, 0.2038, 0.5653], ["Ti", 0.725, 0.7562, 0.9292], ["O", 0.9163, 0.0937, 0.8171], ["O", 0.1256, 0.4008, 0.9124], ["O", 0.7007, 0.1464, 0.7729], ["Ga", 0.6456, 0.6914, 0.7402], ["O", 0.0711, 0.301, 0.8319], ["O", 0.9215, 0.1736, 0.7216], ["O", 0.6281, 0.6822, 0.8806], ["O", 0.1435, 0.1026, 0.6976], ["O", 0.5988, 0.1361, 0.8651], ["O", 0.3439, 0.3735, 0.4798], ["O", 0.344, 0.3548, 0.878], ["O", 0.0751, 0.3927, 0.5576], ["O", 0.6222, 0.7429, 0.792], ["O", 0.6457, 0.6269, 0.4682], ["Ti", 0.4095, 0.4405, 0.9262], ["O", 0.9318, 0.0243, 0.5331], ["O", 0.5279, 0.2964, 0.7331], ["Ti", 0.7335, 0.4889, 0.6122], ["Ti", 0.6358, 0.2043, 0.6376], ["Ti", 0.2932, 0.0212, 0.6938], ["Ga", 0.9197, 0.3344, 0.7337], ["Ti", 0.4244, 0.3007, 0.6867], ["O", 0.0299, 0.826, 0.7403], ["O", 0.0484, 0.6204, 0.882], ["Ti", 0.8231, 0.2916, 0.9243], ["O", 0.2169, 0.866, 0.686], ["O", 0.5254, 0.7331, 0.5452], ["O", 0.2955, 0.4924, 0.5559], ["O", 0.3523, 0.3854, 0.9789], ["O", 0.8475, 0.5924, 0.6342], ["Ti", 0.3058, 0.7953, 0.6418], ["O", 0.931, 0.8004, 0.6015], ["Ti", 0.9997, 0.6523, 0.6173], ["O", 0.9534, 0.2093, 0.9003], ["O", 0.9808, 0.9501, 0.6676], ["O", 0.3757, 0.6695, 0.6536], ["O", 0.4875, 0.0946, 0.7905], ["Ga", 0.8767, 0.593, 0.6923], ["O", 0.68, 0.1541, 0.5811], ["O", 0.8048, 0.6946, 0.7298], ["O", 0.5988, 0.0087, 0.9492], ["O", 0.56, 0.7869, 0.9469], ["O", 0.8297, 0.9476, 0.7571], ["Ga", 0.1521, 0.5238, 0.5406], ["O", 0.7381, 0.6176, 0.9495], ["O", 0.2807, 0.9759, 0.7513], ["Ga", 0.9794, 0.8696, 0.9135], ["O", 0.5154, 0.4701, 0.875], ["Ga", 0.1471, 0.5578, 0.9193], ["O", 0.2331, 0.2129, 0.7677], ["Ti", 0.8432, 0.0976, 0.7672], ["Ti", 0.0622, 0.1097, 0.931], ["Ti", 0.8499, 0.9202, 0.6273], ["O", 0.3069, 0.5506, 0.9167], ["Ga", 0.9915, 0.1168, 0.6704], ["O", 0.1298, 0.5709, 0.4853], ["Ga", 0.5603, 0.4293, 0.7613], ["O", 0.0153, 0.8122, 0.5233], ["Ti", 0.3294, 0.0923, 0.779], ["O", 0.4305, 0.4381, 0.7919], ["O", 0.7619, 0.7495, 0.5215], ["Ti", 0.4217, 0.0091, 0.6142], ["O", 0.7017, 0.5308, 0.56], ["O", 0.5876, 0.9766, 0.7253], ["O", 0.5264, 0.8928, 0.8579], ["O", 0.4188, 0.6465, 0.8339]]}, "definitions": "The barrier for holes is the channel's valence edge less the insulator's, and that for electrons is the insulator's conduction edge less the channel's. By our own rule, the glass's valence edge passes over one filled level for every 20 anions, which in oxides usually puts it 0.2 to 0.7 eV under the highest, and with nitrogen can put it further. Its conduction edge passes over up to as many empty levels that are spread over fewer than ten atoms.", "run_times": ["r²SCAN and HSE06 on the channel's crystal in our DFT code (8 atoms): 279 s on 16 vCPUs (AMD EPYC).", "melt, quench and vibrations of the glass with PET-MAD, 6 runs (116 atoms): 2,723 to 2,980 s each on 4 vCPUs (AMD EPYC).", "r²SCAN relaxation of the glass in our DFT code, 6 runs (116 atoms): 163 to 1,344 s each on 16 vCPUs (AMD EPYC).", "levels of the glass in our DFT code, once with HSE06 and twice with dielectric-dependent PBE0, 6 runs (116 atoms): 419 to 991 s each on 16 vCPUs (AMD EPYC, Intel Xeon).", "melt and quench of the insulator on the channel with PET-MAD, 10 runs (245 atoms): 1,042 to 2,178 s each on 16 vCPUs (AMD EPYC).", "r²SCAN relaxation of the stack in our DFT code, 10 runs (245 atoms): 203 to 602 s each on 16 vCPUs (AMD EPYC, Intel Xeon)."]}